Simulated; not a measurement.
{"formula": "Ho3CuSnS7", "space_group": "P6_3", "property": "piezoelectric response", "method": {"name": "r²SCAN, from the Berry phases and stresses of strained cells, the Born charges and the vibrations at Γ, at 0 K", "program": "our DFT code", "known_error": "In our tests of r²SCAN on three crystals like wurtzite, d₃₃ was 2 to 20% from the measured one, and a soft crystal's coefficients, or those whose electrons' and atoms' parts largely cancel, can be much further off; none of those tests used our PAW files with 4f in the core."}, "notes": ["The coefficients are the independent ones of one domain, in Voigt's notation, with x along a and y in the plane of a and b. e is for a held strain, and d for a free crystal. Both change sign in the inverted crystal.", "The values leave out spin–orbit coupling.", "The remaining notes are on the crystal's structure and ground state.", "Ho is calculated as trivalent, with its 4f electrons held in the core, so their moment and levels are left out. Its PAW file is pslibrary's, regenerated with an added f projector that was set by agreement with VASP.", "r²SCAN puts Cu's and Ag's filled d levels too high, so such a compound's gap is typically 0.6 to 1.1 eV too narrow, and can close.", "The ground state's values with spin–orbit coupling are our DFT code's without it, plus the changes that VASP finds in r²SCAN, since our DFT code can't add it with our PAW files that hold 4f electrons in the core."], "structure": {"cell": {"a": 9.67, "c": 6.24}, "sites": [["Ho", "6c", 0.1542, 0.3603, 0], ["Cu", "2a", 0, 0, 0.1189], ["Sn", "2b", "1/3", "2/3", 0.4354], ["S", "2b", "1/3", "2/3", 0.8172], ["S", "6c", 0.082, 0.5599, 0.2533], ["S", "6c", 0.1178, 0.2621, 0.5842]], "relaxed_in": "r²SCAN", "starting_structure": "a calculated one from the Materials Project"}, "values": {"largest_longitudinal_e_C_per_m2": 0.78, "largest_longitudinal_d_pC_per_N": 14.8, "largest_shear_d_pC_per_N": 16.4, "size_of_hydrostatic_d_pC_per_N": 5.2, "largest_longitudinal_g_mV_m_per_N": 104, "largest_thickness_coupling_k2_percent": 5.3, "largest_shear_thickness_coupling_k2_percent": 4.5, "largest_clamped_film_e31f_C_per_m2": 0.51, "largest_harvesting_figure_GPa": 1.9, "e_C_per_m2": {"e14": 0.09, "e15": 0.18, "e31": 0.05, "e33": -0.78}, "d_pC_per_N": {"d14": 2.8, "d15": 5.8, "d31": 4.8, "d33": -14.8}, "elastic_constants_GPa": {"C11": 119, "C12": 43.7, "C13": 49.2, "C33": 85.0, "C44": 31.7}}, "ground_state": {"method": "r²SCAN", "program": "our DFT code", "energy_above_hull_meV_per_atom": 21, "magnetic_order_without_4f_moments": "none"}, "notes_on_the_results": {"notes": ["The longitudinal e is largest in size along c, at −0.78 C/m². Of that, +0.05 comes from the electrons with the atoms held, and −0.83 from the atoms' shifts, to which the vibration at 197 cm⁻¹ (76% S and 14% Ho, by kinetic energy) gives −0.72.", "A plate's most nearly longitudinal thickness vibration has a coupling k² of up to 5.3%, with the plate's normal along c. Along it, the static permittivity with the cell held is 14.6, and the stiffness against stretching is 85 GPa. A shear thickness vibration's k² is up to 4.5%, with the normal along any direction 30° from c. Its motion is along (x, y, z) = (0.80, −0.02, −0.61) if the normal lies between x and z, with an e of 0.41 C/m² in size and a stiffness at zero field of 26.3 GPa. The static permittivity along that normal is 15.0.", "In a film that its substrate holds in the plane, the transverse coefficient e₃₁,f, which is the charge on its faces for a stretch in the plane, is up to 0.51 C/m² in size, with the film's normal along c. With that normal, e₃₁,f is +0.51 C/m² for any stretch in the plane. Of the +0.51, −0.11 comes from the electrons with the atoms held, and +0.62 from the atoms' shifts, to which the vibration at 197 cm⁻¹ (76% S and 14% Ho, by kinetic energy) gives +0.41. The harvesting figure e₃₁,f²/ε is up to 1.9 GPa, with the normal along c, where the film's relative permittivity is 15.5.", "In size, the largest longitudinal d is 14.8 pC/N, along c. The largest voltage coefficient g of a plate with electrodes on its faces, which is d over the free crystal's permittivity, both along its normal, is 104 mV m/N, along c. The largest shear coefficient of any cut is 16.4 pC/N in size, with the field along any direction 33° from c, and the shear in a plane that contains the field. The hydrostatic coefficient, which is the polarisation that an equal pressure on all sides gives, is 5.2 pC/N in size. For a field along the polar axis, in whichever sense gives the larger result, the least of the three principal strain coefficients is −4.8 pC/N."]}, "run_times": {"this_property": ["Our DFT code, r²SCAN DFPT Γ-point phonons, permittivity and Born charges with their ground state (24 atoms, 45 k-points, 288-point k-mesh for the field's response in a reduced basis): 37 min on 16 vCPUs (Intel Xeon).", "Our DFT code, r²SCAN single point with Berry-phase polarisation, 3 runs (24 atoms, 96 k-points): 69 to 76 s each on 4 vCPUs (Intel Xeon), summing to 3.6 min.", "Our DFT code, r²SCAN single point with Berry-phase polarisation, 2 runs (24 atoms, 96 k-points): 31 to 36 s each on 16 vCPUs (AMD EPYC).", "Together these used 10 vCPU-hours."]}}